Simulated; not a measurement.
{"series": "Permittivity and gap: rutile TiO₂ with n times 2 Al for Ti and 1 O vacancy, in the lowest arrangement found, as a (101) film strained 50% of the way to the lattice of IrO₂", "what_changes": "the share", "about": "These values are gathered from the members' own records, and the series may have further members that aren't given here. A pair of members is compared in the methods that have both. The methods disagree on it if two put it in opposite orders, each by more than any stated margin, and it's otherwise too close to tell if one is within that margin. Signs are counted likewise. A percentage is null where the mean size is within the margin. Agreement between methods doesn't show that they're right.", "quantities": [{"quantity": "1000 over the static permittivity normal to the film", "methods_and_checks": [{"for": ["n = 0"], "about": "DFT in VASP at 0 K, in small ordered cells, from structures that the learned potential PET-MAD proposed. Each functional has its own relaxations. A ferroelectric cell's permittivity is that of one frozen domain. So a dopant or strain that makes it more polar can lower it here, and yet raise it at room temperature, by bringing the Curie point nearer. No such permittivity has a check against measurements. Of the checks against measurements that bear on such cells, r²SCAN+rVV10 passed 1 and missed 3, as the members' records say. Undoped rutile TiO₂ is much too soft here. Its permittivity in r²SCAN+rVV10 is about 270 along a and 440 along c, against a measured 90 and 167 at room temperature, and 115 and 251 at 4 K (Samara and Peercy). So it probably turns polar too readily with strain or dopants. In PBEsol even the stress-free crystal distorts, by its vibration at (½, ½, ¼), which the real one doesn't."}, {"for": ["n = 1 in 16 formula units, Ti₁₄Al₂O₃₁", "n = 1 in 8 formula units, Ti₆Al₂O₁₅"], "about": "DFT in VASP at 0 K, in small ordered cells, from structures that the learned potential PET-MAD proposed. Each functional has its own relaxations. A ferroelectric cell's permittivity is that of one frozen domain. So a dopant or strain that makes it more polar can lower it here, and yet raise it at room temperature, by bringing the Curie point nearer. No such permittivity has a check against measurements. Of the checks against measurements that bear on such cells, r²SCAN+rVV10 passed 1 and missed 4, as the members' records say. It missed the check of changes with doping and alloying. A doped cell is one arrangement in one shape of cell, either of which can decide the sign of a change. Undoped rutile TiO₂ is much too soft here. Its permittivity in r²SCAN+rVV10 is about 270 along a and 440 along c, against a measured 90 and 167 at room temperature, and 115 and 251 at 4 K (Samara and Peercy). So it probably turns polar too readily with strain or dopants. In PBEsol even the stress-free crystal distorts, by its vibration at (½, ½, ¼), which the real one doesn't."}], "members": [{"member": "n = 0", "note": "Its own record lists a doubt.", "r²SCAN+rVV10": 2.8, "PBEsol": 1.2, "LDA": 3.6}, {"member": "n = 1 in 16 formula units, Ti₁₄Al₂O₃₁", "note": "By formal charges, its ions' shifts give a polarisation in µC/cm² of 7.7 in r²SCAN+rVV10, 9.6 in PBEsol and 7.9 in the LDA. Its own record lists a doubt.", "r²SCAN+rVV10": 1.9, "PBEsol": 3.3, "LDA": 3.4}, {"member": "n = 1 in 8 formula units, Ti₆Al₂O₁₅", "note": "As the cell repeats, its added Al atoms form endless sheets of sites under 4.7 Å apart. By formal charges, its ions' shifts give a polarisation in µC/cm² of 12.3 in r²SCAN+rVV10, 13.5 in PBEsol and 11.4 in the LDA. Since the film keeps the shear of its dopants' order, lengths in its plane differ by up to 1.2% in r²SCAN+rVV10 from those of an unsheared film on that electrode, whose permittivity could differ by tens of percent. Its own record lists a doubt.", "r²SCAN+rVV10": 16.8, "PBEsol": 14.8, "LDA": 16.8}], "agreement": {"margin": 0.4, "all methods": {"on_each_member's_sign": {"agree": 3, "disagree": 0}, "on_each_pair's_order": {"agree": 2, "disagree": 1}}, "PBEsol against r²SCAN+rVV10": {"on_each_member's_sign": {"agree": 3, "disagree": 0}, "on_each_pair's_order": {"agree": 2, "disagree": 1}, "mean_difference": -0.733, "mean_absolute_difference_as_percent_of_the_mean_size": 23.3, "mean_absolute_difference_in_changes_between_members_as_percent_of_their_mean_size": 22.8}, "LDA against r²SCAN+rVV10": {"on_each_member's_sign": {"agree": 3, "disagree": 0}, "on_each_pair's_order": {"agree": 2, "disagree": 0, "too_close_to_tell": 1}, "mean_difference": 0.767, "mean_absolute_difference_as_percent_of_the_mean_size": 10.7, "mean_absolute_difference_in_changes_between_members_as_percent_of_their_mean_size": 10.1}}}, {"quantity": "1000 over the mean static permittivity", "methods_and_checks": [{"for": ["n = 0"], "about": "DFT in VASP at 0 K, in small ordered cells, from structures that the learned potential PET-MAD proposed. Each functional has its own relaxations. A ferroelectric cell's permittivity is that of one frozen domain. So a dopant or strain that makes it more polar can lower it here, and yet raise it at room temperature, by bringing the Curie point nearer. No such permittivity has a check against measurements. Of the checks against measurements that bear on such cells, r²SCAN+rVV10 passed 1 and missed 3, as the members' records say. Undoped rutile TiO₂ is much too soft here. Its permittivity in r²SCAN+rVV10 is about 270 along a and 440 along c, against a measured 90 and 167 at room temperature, and 115 and 251 at 4 K (Samara and Peercy). So it probably turns polar too readily with strain or dopants. In PBEsol even the stress-free crystal distorts, by its vibration at (½, ½, ¼), which the real one doesn't."}, {"for": ["n = 1 in 16 formula units, Ti₁₄Al₂O₃₁", "n = 1 in 8 formula units, Ti₆Al₂O₁₅"], "about": "DFT in VASP at 0 K, in small ordered cells, from structures that the learned potential PET-MAD proposed. Each functional has its own relaxations. A ferroelectric cell's permittivity is that of one frozen domain. So a dopant or strain that makes it more polar can lower it here, and yet raise it at room temperature, by bringing the Curie point nearer. No such permittivity has a check against measurements. Of the checks against measurements that bear on such cells, r²SCAN+rVV10 passed 1 and missed 4, as the members' records say. It missed the check of changes with doping and alloying. A doped cell is one arrangement in one shape of cell, either of which can decide the sign of a change. Undoped rutile TiO₂ is much too soft here. Its permittivity in r²SCAN+rVV10 is about 270 along a and 440 along c, against a measured 90 and 167 at room temperature, and 115 and 251 at 4 K (Samara and Peercy). So it probably turns polar too readily with strain or dopants. In PBEsol even the stress-free crystal distorts, by its vibration at (½, ½, ¼), which the real one doesn't."}], "members": [{"member": "n = 0", "note": "Its own record lists a doubt.", "r²SCAN+rVV10": 3.6, "PBEsol": 1.9, "LDA": 4.6}, {"member": "n = 1 in 16 formula units, Ti₁₄Al₂O₃₁", "note": "By formal charges, its ions' shifts give a polarisation in µC/cm² of 7.7 in r²SCAN+rVV10, 9.6 in PBEsol and 7.9 in the LDA. Its own record lists a doubt.", "r²SCAN+rVV10": 3.4, "PBEsol": 4.9, "LDA": 5.6}, {"member": "n = 1 in 8 formula units, Ti₆Al₂O₁₅", "note": "As the cell repeats, its added Al atoms form endless sheets of sites under 4.7 Å apart. By formal charges, its ions' shifts give a polarisation in µC/cm² of 12.3 in r²SCAN+rVV10, 13.5 in PBEsol and 11.4 in the LDA. Since the film keeps the shear of its dopants' order, lengths in its plane differ by up to 1.2% in r²SCAN+rVV10 from those of an unsheared film on that electrode, whose permittivity could differ by tens of percent. Its own record lists a doubt.", "r²SCAN+rVV10": 23.5, "PBEsol": 21.8, "LDA": 22.8}], "agreement": {"margin": 0.4, "all methods": {"on_each_member's_sign": {"agree": 3, "disagree": 0}, "on_each_pair's_order": {"agree": 2, "disagree": 0, "too_close_to_tell": 1}}, "PBEsol against r²SCAN+rVV10": {"on_each_member's_sign": {"agree": 3, "disagree": 0}, "on_each_pair's_order": {"agree": 2, "disagree": 0, "too_close_to_tell": 1}, "mean_difference": -0.633, "mean_absolute_difference_as_percent_of_the_mean_size": 16.1, "mean_absolute_difference_in_changes_between_members_as_percent_of_their_mean_size": 15.9}, "LDA against r²SCAN+rVV10": {"on_each_member's_sign": {"agree": 3, "disagree": 0}, "on_each_pair's_order": {"agree": 2, "disagree": 0, "too_close_to_tell": 1}, "mean_difference": 0.833, "mean_absolute_difference_as_percent_of_the_mean_size": 12.8, "mean_absolute_difference_in_changes_between_members_as_percent_of_their_mean_size": 14.4}}}, {"quantity": "the permittivity between fields of ±1 MV/cm normal to the film", "methods_and_checks": [{"for": ["n = 0"], "about": "DFT in VASP at 0 K, in small ordered cells, from structures that the learned potential PET-MAD proposed. Each functional has its own relaxations. Of the checks against measurements that bear on such cells, r²SCAN+rVV10 passed none and missed 1, as the members' records say."}, {"for": ["n = 1 in 16 formula units, Ti₁₄Al₂O₃₁", "n = 1 in 8 formula units, Ti₆Al₂O₁₅"], "about": "DFT in VASP at 0 K, in small ordered cells, from structures that the learned potential PET-MAD proposed. Each functional has its own relaxations. Of the checks against measurements that bear on such cells, r²SCAN+rVV10 passed none and missed 1, as the members' records say. A doped cell is one arrangement in one shape of cell, either of which can decide the sign of a change."}], "members": [{"member": "n = 0", "note": "Its own record lists a doubt.", "r²SCAN+rVV10": 263.0, "PBEsol": 345.0, "LDA": 230.0}, {"member": "n = 1 in 16 formula units, Ti₁₄Al₂O₃₁", "note": "The field switches it in PBEsol. Its own record lists a doubt.", "r²SCAN+rVV10": 183.0, "PBEsol": 232.0, "LDA": 171.0}, {"member": "n = 1 in 8 formula units, Ti₆Al₂O₁₅", "note": "As the cell repeats, its added Al atoms form endless sheets of sites under 4.7 Å apart. Since the film keeps the shear of its dopants' order, lengths in its plane differ by up to 1.2% in r²SCAN+rVV10 from those of an unsheared film on that electrode, whose permittivity could differ by tens of percent. Its own record lists a doubt.", "r²SCAN+rVV10": 58.8, "PBEsol": 66.5, "LDA": 58.7}], "agreement": {"margin": 6.9, "all methods": {"on_each_member's_sign": {"agree": 3, "disagree": 0}, "on_each_pair's_order": {"agree": 3, "disagree": 0}}, "PBEsol against r²SCAN+rVV10": {"on_each_member's_sign": {"agree": 3, "disagree": 0}, "on_each_pair's_order": {"agree": 3, "disagree": 0}, "mean_difference": 46.2, "mean_absolute_difference_as_percent_of_the_mean_size": 27.5, "mean_absolute_difference_in_changes_between_members_as_percent_of_their_mean_size": 36.4}, "LDA against r²SCAN+rVV10": {"on_each_member's_sign": {"agree": 3, "disagree": 0}, "on_each_pair's_order": {"agree": 3, "disagree": 0}, "mean_difference": -15.0, "mean_absolute_difference_as_percent_of_the_mean_size": 8.9, "mean_absolute_difference_in_changes_between_members_as_percent_of_their_mean_size": 16.1}}}, {"quantity": "the gap, in eV", "methods_and_checks": [{"for": ["n = 0"], "about": "DFT in VASP at 0 K, in small ordered cells, from structures that the learned potential PET-MAD proposed. Each functional has its own relaxations, but for the hybrids and any G₀W₀, which are on the r²SCAN+rVV10 structures. Of the checks against measurements that bear on such cells, HSE06 passed 1 and missed none, as the members' records say."}, {"for": ["n = 1 in 16 formula units, Ti₁₄Al₂O₃₁", "n = 1 in 8 formula units, Ti₆Al₂O₁₅"], "about": "DFT in VASP at 0 K, in small ordered cells, from structures that the learned potential PET-MAD proposed. Each functional has its own relaxations, but for the hybrids and any G₀W₀, which are on the r²SCAN+rVV10 structures. Of the checks against measurements that bear on such cells, HSE06 passed 1 and missed none, as the members' records say. A doped cell is one arrangement in one shape of cell, either of which can decide the sign of a change."}], "members": [{"member": "n = 0", "note": "Its own record lists a doubt.", "r²SCAN+rVV10": 2.23, "PBEsol": 1.87, "LDA": 1.85, "HSE06": 3.43, "dielectric-dependent hybrid": 3.02}, {"member": "n = 1 in 16 formula units, Ti₁₄Al₂O₃₁", "note": "Its own record lists a doubt.", "r²SCAN+rVV10": 2.32, "PBEsol": 2.0, "LDA": 1.94, "HSE06": 3.52, "dielectric-dependent hybrid": 3.32}, {"member": "n = 1 in 8 formula units, Ti₆Al₂O₁₅", "note": "As the cell repeats, its added Al atoms form endless sheets of sites under 4.7 Å apart. Since the film keeps the shear of its dopants' order, lengths in its plane differ by up to 1.2% in r²SCAN+rVV10 from those of an unsheared film on that electrode, whose permittivity could differ by tens of percent. Its own record lists a doubt.", "r²SCAN+rVV10": 2.57, "PBEsol": 2.17, "LDA": 2.14, "HSE06": 3.8, "dielectric-dependent hybrid": 3.78}], "agreement": {"margin": 0.02, "all methods": {"on_each_member's_sign": {"agree": 3, "disagree": 0}, "on_each_pair's_order": {"agree": 3, "disagree": 0}}, "PBEsol against r²SCAN+rVV10": {"on_each_member's_sign": {"agree": 3, "disagree": 0}, "on_each_pair's_order": {"agree": 3, "disagree": 0}, "mean_difference": -0.36, "mean_absolute_difference_as_percent_of_the_mean_size": 15.2, "mean_absolute_difference_in_changes_between_members_as_percent_of_their_mean_size": 23.5}, "LDA against r²SCAN+rVV10": {"on_each_member's_sign": {"agree": 3, "disagree": 0}, "on_each_pair's_order": {"agree": 3, "disagree": 0}, "mean_difference": -0.397, "mean_absolute_difference_as_percent_of_the_mean_size": 16.7, "mean_absolute_difference_in_changes_between_members_as_percent_of_their_mean_size": 14.7}, "HSE06 against r²SCAN+rVV10": {"on_each_member's_sign": {"agree": 3, "disagree": 0}, "on_each_pair's_order": {"agree": 3, "disagree": 0}, "mean_difference": 1.21, "mean_absolute_difference_as_percent_of_the_mean_size": 51.0, "mean_absolute_difference_in_changes_between_members_as_percent_of_their_mean_size": 8.8}, "dielectric-dependent hybrid against r²SCAN+rVV10": {"on_each_member's_sign": {"agree": 3, "disagree": 0}, "on_each_pair's_order": {"agree": 3, "disagree": 0}, "mean_difference": 1.0, "mean_absolute_difference_as_percent_of_the_mean_size": 42.1, "mean_absolute_difference_in_changes_between_members_as_percent_of_their_mean_size": 123.5}}}]}